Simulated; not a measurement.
{"material": "amorphous SiO₂/largely crystalline HfO₂ with an oxide layer of 50% Al and 50% Mg", "family": "dipole layers between amorphous silica and largely crystalline hafnia", "design": {"dopant": "Al", "codopant": "Mg", "share": 50}, "added_cations_1e14_per_cm2": {"Al": 3.63, "Mg": 3.63}, "method": "Learned potentials made this structure. NEP89 quenched the two films, and PET-MAD relaxed them, and then, with every mass set to 25 u, melted the middle of the stack at 5000 K, held it at 3200 K for 4.5 ps, cooled it to 1400 K in 9 ps and then to 100 K, and relaxed it. r²SCAN at 500 eV (PAW, Γ point, dipole correction) then relaxed it for up to 12 steps, towards 0.12 eV/Å. Atoms tagged 0 stayed where the potentials put them, and those tagged 2 moved as one body. The undoped stacks' and crystalline oxides' values were calculated beforehand in the DFT code, with the same PAW files. A threshold shift is the vacuum step of a blank, which is the same stack with a layer of HfO₂, less this stack's.", "check_against_measurements": "This method missed its check: for six elements, differences between mean shifts were 0.32 V off, where 0.25 was allowed and predicting no change gives 0.44. That supports a large change's direction, and not its size. The other quantities are unchecked. Measured with Al alone, in other stacks: +40 mV for each 10¹⁴/cm² (Suarez-Segovia et al., IEEE Electron Device Letters), and +0.12 V for 0.56 nm of its oxide (Zheng et al., IEEE Transactions on Electron Devices, 2022).", "limits": "There is no silicon channel, gate metal or fixed charge, and the layer was put at the interface by hand. The potentials have no explicit long-range electrostatics. PET-MAD's energies favour large dipoles more than r²SCAN's do, so it probably exaggerates differences between layers. The slab's free faces can set its gap. The melt's height is fixed by an assumed volume for each oxide, which the added thickness mostly repeats.", "note": "This is one small glass. Its step scatters from glass to glass by 0.6 to 1.2 V, depending on the layer, so only the mean of many is a prediction. A state's shares are as the DFT code divides it among the atoms, and another division would give other shares.", "zero_of_the_shifts": "The blank only adds HfO₂ to HfO₂, which should shift nothing, yet its vacuum step lies 0.26 ± 0.05 V from that of the stack with no layer, for an unknown cause. So the zero of these shifts is unsure by about that much, and those from the blank were mostly more negative than the measured ones.", "threshold_shift_of_all_cells_V": {"mean": -0.264, "standard_error": 0.083, "cells": 128, "mean_from_the_stack_with_no_layer": 0.0}, "r2SCAN": {"vacuum_step_hafnia_less_silica_eV": -0.37, "slab_gap_eV": 4.321, "highest_filled_state_shares": {"O": 0.96, "Si": 0.0, "Hf": 0.04, "Al": 0.0, "Mg": 0.0}, "lowest_empty_state_shares": {"O": 0.44, "Si": 0.03, "Hf": 0.5, "Al": 0.01, "Mg": 0.03}, "threshold_shift_V": -0.685, "largest_force_left_eV_per_angstrom": 0.115, "dopants": {"Al": {"effective_coordination_number": 4.41, "oxygen_bond_angstrom": 1.823, "share_of_its_oxygens_on_Si": 0.0, "share_of_its_oxygens_on_Hf": 1.0}, "Mg": {"effective_coordination_number": 3.92, "oxygen_bond_angstrom": 2.006, "share_of_its_oxygens_on_Si": 0.47, "share_of_its_oxygens_on_Hf": 0.73}}, "Si_O_Si_bridges": 45, "oxygens_on_one_Si": 6, "O_O_bonds": 0}, "structure_from_the_learned_potentials": {"cell_angstrom": [10.5, 10.5, 28.0], "elements": "O Si O O O Si Si Si Si O O Si O O Si O O Si O O O Si O O O O O Si Si Si O O O O O Si O Si O Si O O O Si Si O O O Si Si O O Si O Si O O O O O O Si O O Si O O O O O O Si Hf O O Hf O Hf O Hf O O Hf O Hf O O O O O Hf Hf Hf O O Hf O O O Hf O Hf O Hf O O O O Hf Hf Hf Hf O Hf O O O Hf O O O O O Hf O Hf O O O O Hf O O O O Hf O O O O O Hf O O Al O O O O O O Mg Al O Mg O O Mg Al Mg Al O", "tags": "000101101000011110101101111000110100010111000001100111101000011001010111222211211122221111112221221122221111221112222112212122111112211121222211111111111111111111", "positions_angstrom": [[9.705, 2.914, 5.102], [5.353, 4.503, 6.513], [2.316, 9.972, 5.627], [6.125, 3.717, 10.38], [0.91, 6.389, 7.443], [9.385, 6.188, 11.755], [4.898, 9.453, 11.291], [0.956, 6.766, 5.844], [2.381, 8.512, 10.602], [6.154, 0.969, 7.709], [7.594, 1.298, 5.541], [10.492, 2.656, 8.253], [0.578, 3.699, 7.157], [6.147, 8.759, 12.096], [4.934, 2.671, 10.668], [1.621, 7.381, 9.773], [2.143, 9.977, 9.96], [9.18, 1.547, 5.879], [5.426, 10.187, 9.95], [6.654, 5.392, 6.134], [1.012, 3.598, 11.509], [4.933, 1.159, 13.208], [1.204, 1.643, 8.631], [0.534, 0.289, 12.652], [9.288, 6.5, 10.116], [5.583, 1.782, 11.831], [9.063, 4.59, 11.812], [7.882, 5.614, 7.139], [3.874, 9.891, 6.164], [2.011, 6.292, 8.629], [8.387, 2.693, 14.54], [6.559, 6.263, 9.84], [5.508, 2.968, 5.996], [3.977, 8.261, 10.72], [10.183, 0.298, 5.53], [0.75, 9.684, 6.093], [4.953, 0.424, 5.461], [7.929, 7.106, 9.425], [9.308, 1.839, 7.478], [2.318, 4.42, 11.038], [10.133, 0.021, 10.091], [3.655, 3.487, 11.242], [0.666, 5.363, 5.021], [6.073, 1.426, 6.143], [3.725, 6.947, 6.326], [9.153, 5.271, 6.295], [5.13, 4.514, 8.134], [2.183, 4.918, 9.487], [9.926, 3.377, 11.159], [10.303, 4.247, 5.836], [4.221, 5.457, 5.869], [9.896, 3.401, 9.537], [0.916, 0.086, 9.079], [8.528, 9.973, 12.212], [6.328, 4.773, 9.215], [3.804, 10.355, 7.728], [9.307, 1.976, 11.645], [2.442, 7.147, 5.39], [4.506, 8.368, 6.089], [0.769, 9.697, 7.726], [0.193, 8.203, 5.627], [7.728, 8.655, 11.668], [7.37, 8.312, 14.525], [7.91, 7.113, 7.79], [4.909, 0.551, 8.678], [1.97, 8.485, 12.167], [7.689, 4.542, 8.361], [4.366, 1.909, 9.369], [3.37, 6.848, 7.922], [4.085, 10.36, 12.426], [7.797, 8.593, 10.051], [9.842, 0.437, 11.667], [0.83, 6.588, 22.541], [0.822, 2.585, 20.973], [0.83, 5.111, 21.157], [4.328, 1.334, 22.553], [1.029, 9.836, 17.424], [2.011, 6.975, 13.437], [2.58, 5.437, 22.973], [2.692, 9.475, 16.398], [2.457, 3.963, 19.346], [9.8, 8.129, 16.914], [6.078, 3.997, 21.447], [6.08, 0.185, 22.979], [0.827, 1.33, 22.553], [7.826, 10.364, 21.159], [6.295, 3.97, 19.298], [7.424, 9.105, 17.258], [5.812, 6.731, 18.784], [5.947, 4.891, 13.748], [7.424, 4.288, 14.99], [4.276, 3.04, 18.618], [7.829, 6.586, 22.544], [4.325, 7.834, 20.965], [0.828, 10.366, 21.151], [7.633, 7.861, 18.898], [2.577, 2.627, 22.927], [7.824, 2.587, 20.967], [9.532, 1.93, 17.248], [2.617, 2.489, 15.376], [6.081, 7.877, 22.921], [7.828, 1.335, 22.551], [4.329, 10.362, 21.164], [2.578, 3.995, 21.451], [9.483, 8.954, 19.295], [4.556, 9.655, 17.398], [2.52, 8.748, 19.297], [0.748, 2.465, 15.059], [6.078, 9.248, 21.449], [9.577, 9.251, 21.437], [8.235, 7.275, 15.958], [4.208, 5.956, 15.928], [2.796, 0.409, 15.077], [4.329, 6.581, 22.548], [2.572, 7.88, 22.918], [9.571, 2.631, 22.929], [7.824, 7.836, 20.958], [0.695, 8.031, 18.635], [3.348, 7.389, 17.06], [9.579, 5.442, 22.971], [4.328, 5.11, 21.158], [1.89, 8.422, 14.83], [9.579, 7.882, 22.908], [4.353, 8.109, 18.768], [4.325, 2.583, 20.968], [2.577, 9.248, 21.443], [6.244, 6.218, 16.044], [5.582, 1.599, 18.268], [3.077, 2.287, 17.24], [7.862, 0.666, 18.474], [9.351, 10.264, 17.331], [9.58, 0.187, 22.969], [6.079, 5.435, 22.972], [8.046, 6.263, 17.875], [4.054, 6.917, 14.098], [8.037, 2.696, 18.584], [2.574, 0.185, 22.972], [6.041, 9.231, 19.377], [7.828, 5.114, 21.156], [0.831, 7.836, 20.954], [6.075, 2.628, 22.922], [9.576, 3.999, 21.452], [9.672, 3.86, 19.299], [0.2, 6.508, 12.605], [9.655, 1.947, 15.455], [7.357, 3.834, 17.003], [0.814, 6.131, 18.441], [2.749, 5.513, 12.154], [9.187, 0.185, 15.397], [3.061, 4.554, 15.011], [3.96, 2.352, 13.74], [7.663, 10.23, 14.268], [6.173, 10.467, 18.02], [5.988, 0.606, 14.214], [6.084, 6.996, 13.718], [8.742, 5.706, 14.894], [4.706, 4.615, 17.397], [2.058, 10.059, 13.446], [6.427, 5.221, 17.888], [4.134, 4.344, 13.26], [0.809, 4.575, 19.173], [8.147, 7.183, 12.26]]}, "structure_after_r2SCAN": {"cell_angstrom": [10.5, 10.5, 28.0], "elements": "O Si O O O Si Si Si Si O O Si O O Si O O Si O O O Si O O O O O Si Si Si O O O O O Si O Si O Si O O O Si Si O O O Si Si O O Si O Si O O O O O O Si O O Si O O O O O O Si Hf O O Hf O Hf O Hf O O Hf O Hf O O O O O Hf Hf Hf O O Hf O O O Hf O Hf O Hf O O O O Hf Hf Hf Hf O Hf O O O Hf O O O O O Hf O Hf O O O O Hf O O O O Hf O O O O O Hf O O Al O O O O O O Mg Al O Mg O O Mg Al Mg Al O", "tags": "000101101000011110101101111000110100010111000001100111101000011001010111222211211122221111112221221122221111221112222112212122111112211121222211111111111111111111", "positions_angstrom": [[9.705, 2.914, 5.102], [5.353, 4.503, 6.513], [2.316, 9.972, 5.627], [6.09, 3.701, 10.381], [0.91, 6.389, 7.443], [9.262, 6.186, 11.733], [4.801, 9.482, 11.296], [0.956, 6.766, 5.844], [2.312, 8.504, 10.616], [6.154, 0.969, 7.709], [7.594, 1.298, 5.541], [10.492, 2.656, 8.253], [0.578, 3.699, 7.157], [6.058, 8.817, 12.095], [4.864, 2.694, 10.674], [1.589, 7.375, 9.756], [2.092, 9.974, 9.973], [9.18, 1.547, 5.879], [5.376, 10.186, 9.958], [6.654, 5.392, 6.134], [0.926, 3.602, 11.495], [4.726, 1.197, 13.22], [1.204, 1.643, 8.631], [0.438, 0.321, 12.587], [9.243, 6.531, 10.106], [5.444, 1.816, 11.878], [8.945, 4.588, 11.749], [7.882, 5.614, 7.139], [3.874, 9.891, 6.164], [2.011, 6.292, 8.629], [8.065, 2.735, 14.542], [6.53, 6.253, 9.825], [5.508, 2.968, 5.996], [3.908, 8.264, 10.739], [10.183, 0.298, 5.53], [0.75, 9.684, 6.093], [4.953, 0.424, 5.461], [7.882, 7.122, 9.417], [9.308, 1.839, 7.478], [2.227, 4.432, 11.014], [10.062, 0.035, 10.043], [3.572, 3.514, 11.21], [0.666, 5.363, 5.021], [6.073, 1.426, 6.143], [3.725, 6.947, 6.326], [9.153, 5.271, 6.295], [5.13, 4.514, 8.134], [2.128, 4.901, 9.453], [9.838, 3.381, 11.135], [10.303, 4.247, 5.836], [4.221, 5.457, 5.869], [9.863, 3.404, 9.512], [0.882, 0.09, 9.082], [8.43, 9.985, 12.167], [6.324, 4.755, 9.221], [3.804, 10.355, 7.728], [9.196, 1.984, 11.597], [2.442, 7.147, 5.39], [4.506, 8.368, 6.089], [0.769, 9.697, 7.726], [0.193, 8.203, 5.627], [7.626, 8.667, 11.646], [7.093, 8.28, 14.512], [7.91, 7.113, 7.79], [4.909, 0.551, 8.678], [1.844, 8.457, 12.154], [7.689, 4.542, 8.361], [4.35, 1.909, 9.362], [3.37, 6.848, 7.922], [3.944, 10.382, 12.404], [7.699, 8.606, 10.028], [9.733, 0.446, 11.62], [0.285, 6.653, 22.536], [0.277, 2.651, 20.968], [0.285, 5.176, 21.152], [3.783, 1.399, 22.548], [0.566, 9.911, 17.421], [1.818, 6.957, 13.452], [2.035, 5.502, 22.968], [2.236, 9.55, 16.406], [1.929, 4.01, 19.333], [9.403, 8.166, 16.919], [5.533, 4.062, 21.442], [5.535, 0.251, 22.975], [0.282, 1.396, 22.548], [7.281, 10.429, 21.154], [5.775, 4.061, 19.296], [6.983, 9.135, 17.239], [5.292, 6.813, 18.709], [5.735, 4.925, 13.647], [7.082, 4.297, 15.007], [3.789, 3.125, 18.638], [7.284, 6.652, 22.539], [3.78, 7.9, 20.961], [0.283, 10.431, 21.147], [7.114, 7.937, 18.901], [2.032, 2.693, 22.922], [7.278, 2.652, 20.962], [9.072, 1.966, 17.276], [2.272, 2.539, 15.318], [5.536, 7.942, 22.916], [7.282, 1.4, 22.546], [3.784, 10.427, 21.159], [2.033, 4.06, 21.446], [8.97, 9.012, 19.282], [4.076, 9.754, 17.41], [2.009, 8.826, 19.297], [0.392, 2.52, 15.1], [5.533, 9.314, 21.444], [9.032, 9.317, 21.432], [7.871, 7.274, 16.01], [3.8, 6.036, 15.972], [2.443, 0.461, 15.067], [3.784, 6.647, 22.543], [2.027, 7.945, 22.913], [9.026, 2.696, 22.924], [7.279, 7.902, 20.954], [0.202, 8.084, 18.651], [2.888, 7.477, 17.058], [9.034, 5.507, 22.966], [3.782, 5.176, 21.153], [1.6, 8.443, 14.798], [9.034, 7.947, 22.903], [3.844, 8.19, 18.781], [3.78, 2.648, 20.963], [2.032, 9.313, 21.438], [5.839, 6.212, 16.019], [5.132, 1.689, 18.321], [2.682, 2.384, 17.183], [7.367, 0.704, 18.461], [8.906, 10.326, 17.349], [9.034, 0.252, 22.964], [5.534, 5.5, 22.967], [7.569, 6.313, 17.93], [3.812, 6.973, 14.121], [7.496, 2.724, 18.603], [2.029, 0.25, 22.967], [5.531, 9.305, 19.367], [7.283, 5.179, 21.151], [0.286, 7.901, 20.95], [5.53, 2.693, 22.917], [9.031, 4.064, 21.447], [9.126, 3.928, 19.297], [0.047, 6.472, 12.62], [9.298, 1.988, 15.494], [6.868, 3.866, 17.012], [0.32, 6.186, 18.476], [2.619, 5.551, 12.107], [8.854, 0.224, 15.403], [2.725, 4.646, 14.927], [3.721, 2.374, 13.733], [7.383, 10.192, 14.273], [5.686, 10.543, 18.022], [5.742, 0.629, 14.256], [5.786, 6.982, 13.772], [8.429, 5.684, 15.019], [4.235, 4.681, 17.398], [1.888, 10.026, 13.42], [5.966, 5.281, 17.88], [3.928, 4.369, 13.257], [0.273, 4.613, 19.169], [8.048, 7.2, 12.227]]}, "run_times": ["melt and quench of 2 cells with the learned potential PET-MAD, 64 runs (162 atoms): 2,383 to 5,736 s each on 4 vCPUs (AMD EPYC, Intel Xeon).", "r²SCAN relaxation, 128 runs (162 atoms): 90 to 1,083 s each on 16 vCPUs (AMD EPYC, Intel Xeon).", "HSE06 single point, 4 runs (162 atoms): 473 to 665 s each on 16 vCPUs (AMD EPYC, Intel Xeon)."]}